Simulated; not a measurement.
{"formula": "NdCrOSe2", "space_group": "C2/m", "property": "altermagnetism and spin splitting", "method": {"name": "r²SCAN", "program": "our DFT code", "known_error": "Its classing of a given order agreed with a second analysis for all 137 antiferromagnets in our tests, so it is as sure as the calculated order and structure."}, "notes": ["These values belong to the calculated collinear order, which may well not be the real one, and another order would have others.", "The class leaves out the moments of the 4f electrons that are held in the core, and so holds only while those have no order of their own.", "The remaining notes are on the crystal's structure and ground state.", "Nd is calculated as trivalent, with its 4f electrons held in the core, so their moment and levels are left out. Its PAW file is pslibrary's, regenerated with an added f projector that was set by agreement with VASP.", "r²SCAN can give a metal moments that are too large, or that the real one lacks, and can choose the wrong order."], "caution": "The crystal's structure or ground state is in some doubt; see the notes after the results.", "values": {"is_altermagnet_without_4f_moments": false, "largest_spin_moment_within_a_sphere_without_4f_moments_μB": 2.93}, "structure": {"cell": {"a": 11.726, "b": 3.841, "c": 8.253, "beta": 90.38}, "sites": [["Nd", "4i", 0.2291, 0, 0.3052], ["Cr", "2a", 0, 0, 0], ["Cr", "2d", 0, 0.5, 0.5], ["O", "4i", 0.3354, 0, 0.5574], ["Se", "4i", 0.0469, 0, 0.699], ["Se", "4i", 0.3597, 0, 0.9707]], "relaxed_in": "r²SCAN", "starting_structure": "a calculated one from the Open Quantum Materials Database"}, "ground_state": {"method": "r²SCAN", "program": "our DFT code", "energy_above_hull_meV_per_atom": 0, "magnetic_order_without_4f_moments": "antiferromagnetic", "kind_of_order_is_decided_in_this_method": false}, "notes_on_the_results": {"notes": ["In the calculated order, spins are parallel out to 4.55 Å, and opposed in all of the Cr1–Cr1 pairs at 6.17 Å and in all of the Cr2–Cr2 pairs at 6.17 Å. An element's sites are numbered as they come in the structure. The real crystal's pattern can be another.", "It isn't an altermagnet, since a translation takes one spin's atoms to the other's, which makes the two spins' bands the same at every k-point. None of the orders that were searched is one.", "The remaining notes are on the crystal's structure and ground state.", "The magnetic order is undecided, since the lowest states are too close to rank with confidence.", "The ground state's bands, in r²SCAN, touch or overlap only slightly, and that functional can close a real gap."]}}